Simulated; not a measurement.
{"layers_of": "Ti", "formula": "Ti", "series": "Only the coverage changes.", "face": "Ti₅Si₃(0001)", "about": "Part of a network of reactions for the thermal atomic layer deposition of Ti5Si3 on itself. The slab was cut from the crystal at rev-vdW-DF2's lattice (a = 7.444, c = 5.105 Å), and is 7.7 Å thick, with its lowest 53% of atoms held and Si and Ti outermost. In rev-vdW-DF2 it had the lowest surface energy of 13 endings of 3 low-index faces that aren't polar, each in its smallest cell, at chemical potentials midway between those of the film's equilibria with its two neighbouring solids. It's a magnet in rev-vdW-DF2, with up to 0.3 μB on an atom, and the learned potentials that proposed its structures take no spin. In rev-vdW-DF2's tests of this slab with Cl, CO and an adatom, a finer k-mesh than the energies' moved an energy of adsorption by up to 0.005 eV (0.2%), and more held layers by 0.08 eV (3.8%), where the percentages are of those energies' mean size. The moments lie in the slab's held underside, and the calculated crystal has none. They vary by a few μB a cell with the method and the k-mesh, at little cost in energy. r²SCAN+rVV10 would make the clean slab a stronger magnet, and 10 meV an atom lower than without spin, but that state isn't used.", "method": "Plane-wave PAW DFT in our DFT code. rev-vdW-DF2 made the structures and vibrations, from starts that learned potentials proposed, and r²SCAN+rVV10, optB88-vdW and RPBE are single points on those structures. optB88-vdW is close kin to rev-vdW-DF2, so their agreement shows little. RPBE has no dispersion, so it binds large fragments too weakly, to the slab and to each other. A star marks what is adsorbed. Energies are electronic, with no zero-point energy unless they say so. PET-MAD ran with D3 dispersion. The slab is Ti54Si36, with its lowest 48 atoms held, in a cell of 1.44 nm² by 25 Å, with a dipole correction. Its k-mesh is 2×2 shifted for structures and 3×3 shifted for energies, which are extrapolated from a Gaussian smearing of 0.2 eV. Each energy had a search for lower electronic states. rev-vdW-DF2's also tested for a magnet, and the other methods have spin only where it found one. Each layer is the lowest that was found with every copy whole and touching the slab, and with no atom of the slab over about 1.8 Å from its site. It has to repeat with the cell, so an order that doesn't fit is missed. Copies may not come within bonding distance, of about 1.25 single bonds, except by metal, Si or B atoms, or as bare P. Nothing here tests a layer against breaking up, or against a compound of the film.", "known_errors": ["Against 9 binding energies of H, O and small molecules on Ru, Rh and Ir, derived from measurements, the mean absolute error was 0.33 eV (29% of the mean size) in rev-vdW-DF2, 0.49 (43%) in r²SCAN+rVV10, 0.33 (29%) in optB88-vdW and 0.29 (25%) in RPBE. In rev-vdW-DF2, all of them were too strong. RPBE's error is mostly that of NH₃ and two alkanes, which it binds too weakly or not at all. In rev-vdW-DF2, 7 differences between them of over 0.2 eV (0.61 on average) were 25% off, and 100% had the right sign. So rev-vdW-DF2 missed our pass mark (0.2 eV and 25%, with differences under 50% off and 85% right in sign). Trends between faces are barely tested. No measured case had a halogen, a precursor or a large ligand, or was on Mo or a compound.", "Against the 7 densest layers seen in vacuum on Ru and Rh, the mean absolute error was 0.10 of a layer (17% of the mean size) in rev-vdW-DF2, 0.14 (23%) in r²SCAN+rVV10, 0.10 (17%) in optB88-vdW and 0.08 (14%) in RPBE. Ours end where one more molecule binds by under 30 kT, partly at assumed temperatures, and Cl's and Br's were 56% and 31% too dense in rev-vdW-DF2, though slow sticking may limit the measured ones. Against 2 measured falls of binding with coverage on Ru, the mean absolute error was 0.18 eV (41% of the mean size) in rev-vdW-DF2, 0.15 (34%) in r²SCAN+rVV10, 0.18 (40%) in optB88-vdW and 0.07 (16%) in RPBE. So rev-vdW-DF2 met our pass mark (20% in the layers, and 0.2 eV and 50% in the falls). No measured case was of a large ligand, or on Mo or a compound.", "For 42 random fragments and faces, a search twice as long from another seed differed by 0.010 eV a copy on average over 216 counts (4% of their mean change with coverage), and 0.24 at worst, where no atom of the slab had moved by over 0.8 Å. Where one had, it was 0.037 eV a copy on average over 69 counts (11% of their mean change with coverage), and 0.23 at worst.", "In 54 random cases with no spin in the narrower cells, VASP's r²SCAN+rVV10 gave the changes in a copy's mean energy with coverage within 0.011 eV of this program's on average (2.4% of their mean size), and 0.05 eV at worst."], "search": "At each count the learned potential PET-MAD began 64 to 96 relaxations, of ordered and random arrangements and of changes to the lowest. Another learned potential also ranked the lowest, with short anneals. DFT relaxed up to 4 of each count, and a lower one may exist.", "reaction": "Ti(solid) → Ti*", "how_to_read": "A further copy's energy is the mean for those added since the row before. Structures have z from the clean slab's highest atom. Only the last listed copy vibrates, with everything else still, and it needn't be a typical one.", "clean_face_in_rev-vdW-DF2": {"sides_Å": [[12.89, 0.0], [-6.45, 11.17]], "repeats_of_its_smallest_cell": 3, "work_function_eV": 4.54, "highest_atoms_Å": "Ti 4.30 7.44 -1.13; Ti 4.30 0.00 -1.13; Ti -2.15 3.72 -1.13; Ti 2.15 3.72 -1.13; Ti -4.30 7.44 -1.14; Ti 8.60 0.00 -1.13; Ti 0.00 5.57 -0.20; Ti 6.45 9.29 -0.20; Ti 6.45 1.84 -0.20; Ti 4.82 4.66 -0.20; Ti -1.62 8.38 -0.20; Ti 11.27 0.94 -0.21; Ti 1.63 8.38 -0.20; Ti 1.63 0.94 -0.20; Ti 8.08 4.66 -0.20; Si 0.00 2.87 0.00; Si 6.45 6.60 0.00; Si 0.00 10.32 0.00; Si 2.49 6.01 0.00; Si -3.96 9.73 0.00; Si 8.94 2.28 0.00; Si 3.96 9.73 0.00; Si 3.96 2.28 0.00; Si -2.49 6.01 0.00"}, "layers": [{"copies": 1, "per_nm²": 0.7, "each_further_copy_eV": {"rev-vdW-DF2": 0.0, "r²SCAN+rVV10": 0.03, "optB88-vdW": 0.03, "RPBE": -0.03, "range": "0.06 eV, of values near zero (0.03 eV without RPBE)", "signs": "too near zero to tell"}, "in_rev-vdW-DF2": {"copies_by_their_bonds": {"Ti to 3 Si and 4 Ti": 1}, "bonds_to_the_slab_Å": {"Ti–Si": "2.57", "Ti–Ti": "2.49 to 3.16"}, "mean_bader_charge_e": 0.87, "work_function_eV": 4.17, "moment_of_the_cell_μB": {"clean": 2.07, "with_it": 5.57}, "largest_move_of_a_slab_atom_Å": 0.14, "the_last_copy's_wavenumbers_cm-1": "175 175 228", "structure_Å": "Ti 8.60 0.00 1.21"}}, {"copies": 4, "per_nm²": 2.8, "each_further_copy_eV": {"rev-vdW-DF2": -0.05, "r²SCAN+rVV10": -0.04, "optB88-vdW": -0.01, "RPBE": -0.05, "range": "0.04 eV, of values near zero (0.04 eV without RPBE)", "signs": "too near zero to tell"}, "mean_of_all_copies_eV": {"rev-vdW-DF2": -0.04, "r²SCAN+rVV10": -0.02, "optB88-vdW": 0.0, "RPBE": -0.05}, "in_rev-vdW-DF2": {"copies_by_their_bonds": {"Ti to 3 Si and 4 Ti": 4}, "bonds_to_the_slab_Å": {"Ti–Si": "2.54 to 2.59", "Ti–Ti": "2.49 to 3.27"}, "to_the_nearest_other_copy_Å": "4.16 to 4.26", "work_function_eV": 3.51, "moment_of_the_cell_μB": {"clean": 2.07, "with_it": 7.24}, "largest_move_of_a_slab_atom_Å": 0.14, "the_last_copy's_wavenumbers_cm-1": "169 186 232", "structure_Å": "Ti 4.24 -0.05 1.22; Ti 4.35 7.43 1.23; Ti 8.61 7.51 1.22; Ti 2.18 3.68 1.23"}}, {"copies": 6, "per_nm²": 4.2, "each_further_copy_eV": {"rev-vdW-DF2": -0.08, "r²SCAN+rVV10": -0.08, "optB88-vdW": -0.03, "RPBE": -0.05, "range": "0.05 eV, of values near zero (0.05 eV without RPBE)", "signs": "too near zero to tell"}, "mean_of_all_copies_eV": {"rev-vdW-DF2": -0.05, "r²SCAN+rVV10": -0.04, "optB88-vdW": -0.01, "RPBE": -0.05}, "in_rev-vdW-DF2": {"copies_by_their_bonds": {"Ti to 3 Si and 4 Ti": 6}, "bonds_to_the_slab_Å": {"Ti–Si": "2.56 to 2.57", "Ti–Ti": "2.50 to 3.18"}, "to_the_nearest_other_copy_Å": "4.30", "work_function_eV": 3.22, "moment_of_the_cell_μB": {"clean": 2.07, "with_it": 7.23}, "largest_move_of_a_slab_atom_Å": 0.12, "the_last_copy's_wavenumbers_cm-1": "173 174 231", "structure_Å": "Ti 10.75 3.72 1.24; Ti 4.30 0.00 1.24; Ti 4.30 7.45 1.24; Ti 2.15 3.72 1.24; Ti 8.60 0.00 1.24; Ti -4.30 7.44 1.24"}}, {"copies": 10, "per_nm²": 6.9, "each_further_copy_eV": {"rev-vdW-DF2": 0.19, "r²SCAN+rVV10": 0.24, "optB88-vdW": 0.19, "RPBE": 0.18, "range": "0.06 eV, 30% of their mean size (0.05 eV without RPBE)", "signs": "agree"}, "mean_of_all_copies_eV": {"rev-vdW-DF2": 0.04, "r²SCAN+rVV10": 0.07, "optB88-vdW": 0.07, "RPBE": 0.04}, "in_rev-vdW-DF2": {"copies_by_their_bonds": {"Ti to 3 Si and 4 Ti": 6, "Ti to 1 Si and 2 Ti": 3, "Ti to 1 Si and 1 Ti": 1}, "bonds_to_the_slab_Å": {"Ti–Si": "2.55 to 2.71", "Ti–Ti": "2.54 to 3.39"}, "to_the_nearest_other_copy_Å": "2.54 to 3.02", "contacts_of_bonding_length_between_copies": {"Ti–Ti": 13}, "work_function_eV": 3.69, "moment_of_the_cell_μB": {"clean": 2.07, "with_it": 6.28}, "largest_move_of_a_slab_atom_Å": 0.29, "the_last_copy_is_bonded": "Ti to 1 Si and 2 Ti", "the_last_copy's_wavenumbers_cm-1": "154 184 195", "structure_Å": "Ti -4.95 10.43 2.23; Ti 4.44 7.62 1.29; Ti 8.82 0.04 1.29; Ti 8.46 7.61 1.29; Ti 10.82 3.53 1.29; Ti 2.74 1.58 2.50; Ti 1.95 3.70 1.34; Ti -2.27 11.00 1.34; Ti 5.15 10.42 2.10; Ti 0.11 1.66 2.23"}}, {"copies": 12, "per_nm²": 8.3, "each_further_copy_eV": {"rev-vdW-DF2": 0.24, "r²SCAN+rVV10": 0.29, "optB88-vdW": 0.25, "RPBE": 0.28, "range": "0.05 eV, 19% of their mean size (0.05 eV without RPBE)", "signs": "agree"}, "mean_of_all_copies_eV": {"rev-vdW-DF2": 0.08, "r²SCAN+rVV10": 0.11, "optB88-vdW": 0.1, "RPBE": 0.08}, "in_rev-vdW-DF2": {"copies_by_their_bonds": {"Ti to 3 Si and 4 Ti": 6, "Ti to 1 Si and 2 Ti": 4, "Ti to 1 Si and 1 Ti": 2}, "bonds_to_the_slab_Å": {"Ti–Si": "2.50 to 2.78", "Ti–Ti": "2.54 to 3.41"}, "to_the_nearest_other_copy_Å": "2.51 to 3.10", "contacts_of_bonding_length_between_copies": {"Ti–Ti": 20}, "work_function_eV": 3.7, "moment_of_the_cell_μB": {"clean": 2.07, "with_it": 3.6}, "largest_move_of_a_slab_atom_Å": 0.26, "the_last_copy_is_bonded": "Ti to 1 Si and 1 Ti", "the_last_copy's_wavenumbers_cm-1": "167 190 212", "structure_Å": "Ti -2.12 3.53 1.28; Ti -4.22 7.60 1.34; Ti 2.13 3.72 1.36; Ti -2.14 11.16 1.36; Ti 0.12 1.63 2.21; Ti -4.98 10.30 2.24; Ti 4.23 7.61 1.36; Ti 8.76 0.04 1.29; Ti 2.74 1.56 2.53; Ti 5.10 2.97 2.05; Ti 5.12 10.30 2.21; Ti 6.45 8.01 2.50"}}, {"copies": 14, "per_nm²": 9.7, "each_further_copy_eV": {"rev-vdW-DF2": 0.17, "r²SCAN+rVV10": 0.19, "optB88-vdW": 0.18, "RPBE": 0.16, "range": "0.03 eV, 17% of their mean size (0.02 eV without RPBE)", "signs": "agree"}, "mean_of_all_copies_eV": {"rev-vdW-DF2": 0.09, "r²SCAN+rVV10": 0.12, "optB88-vdW": 0.11, "RPBE": 0.09}, "in_rev-vdW-DF2": {"copies_by_their_bonds": {"Ti to 1 Si and 2 Ti": 6, "Ti to 3 Si and 4 Ti": 6, "Ti to 1 Si and 1 Ti": 2}, "bonds_to_the_slab_Å": {"Ti–Si": "2.53 to 2.82", "Ti–Ti": "2.57 to 3.38"}, "to_the_nearest_other_copy_Å": "2.55 to 3.01", "contacts_of_bonding_length_between_copies": {"Ti–Ti": 28}, "work_function_eV": 3.91, "moment_of_the_cell_μB": {"clean": 2.07, "with_it": 0.15}, "largest_move_of_a_slab_atom_Å": 0.18, "the_last_copy_is_bonded": "Ti to 1 Si and 2 Ti", "the_last_copy's_wavenumbers_cm-1": "116 121 194", "structure_Å": "Ti -0.08 9.02 2.23; Ti 4.24 7.62 1.30; Ti 10.71 3.70 1.40; Ti 4.30 0.02 1.40; Ti 0.02 1.64 2.24; Ti 1.32 6.58 2.23; Ti -2.68 8.97 2.58; Ti -5.02 10.36 2.24; Ti -1.50 6.58 2.27; Ti 8.56 7.42 1.40; Ti 2.17 3.72 1.40; Ti -0.02 4.36 2.58; Ti 2.27 11.03 1.30; Ti 5.10 10.39 2.10"}}, {"copies": 16, "per_nm²": 11.1, "each_further_copy_eV": {"rev-vdW-DF2": 0.07, "r²SCAN+rVV10": 0.13, "optB88-vdW": 0.09, "RPBE": 0.12, "range": "0.06 eV, 59% of their mean size (0.06 eV without RPBE)", "signs": "agree"}, "mean_of_all_copies_eV": {"rev-vdW-DF2": 0.09, "r²SCAN+rVV10": 0.12, "optB88-vdW": 0.11, "RPBE": 0.1}, "in_rev-vdW-DF2": {"copies_by_their_bonds": {"Ti to 1 Si and 2 Ti": 7, "Ti to 3 Si and 4 Ti": 6, "Ti to 1 Si and 1 Ti": 3}, "bonds_to_the_slab_Å": {"Ti–Si": "2.48 to 3.01", "Ti–Ti": "2.58 to 3.37"}, "to_the_nearest_other_copy_Å": "2.58 to 3.01", "contacts_of_bonding_length_between_copies": {"Ti–Ti": 35}, "work_function_eV": 3.85, "moment_of_the_cell_μB": {"clean": 2.07, "with_it": 0.83}, "largest_move_of_a_slab_atom_Å": 0.21, "the_last_copy_is_bonded": "Ti to 1 Si and 1 Ti", "the_last_copy's_wavenumbers_cm-1": "161 188 202", "structure_Å": "Ti 4.23 7.58 1.30; Ti 1.36 6.61 2.21; Ti 5.03 10.35 2.13; Ti 2.31 3.85 1.40; Ti 2.23 11.04 1.30; Ti -4.30 7.43 1.41; Ti -0.04 9.04 2.21; Ti 4.96 2.86 2.13; Ti -5.08 10.36 2.28; Ti 0.07 4.38 2.56; Ti -1.48 6.59 2.28; Ti -0.01 1.60 2.29; Ti 2.65 1.52 2.69; Ti -1.96 11.25 1.39; Ti -2.16 3.72 1.41; Ti -2.62 9.05 2.56"}}, {"copies": 18, "per_nm²": 12.5, "each_further_copy_eV": {"rev-vdW-DF2": -0.03, "r²SCAN+rVV10": 0.0, "optB88-vdW": -0.01, "RPBE": 0.0, "range": "0.03 eV, of values near zero (0.03 eV without RPBE)", "signs": "too near zero to tell"}, "mean_of_all_copies_eV": {"rev-vdW-DF2": 0.07, "r²SCAN+rVV10": 0.11, "optB88-vdW": 0.1, "RPBE": 0.09}, "in_rev-vdW-DF2": {"copies_by_their_bonds": {"Ti to 1 Si and 2 Ti": 8, "Ti to 3 Si and 4 Ti": 6, "Ti to 1 Si and 1 Ti": 4}, "bonds_to_the_slab_Å": {"Ti–Si": "2.54 to 3.06", "Ti–Ti": "2.56 to 3.33"}, "to_the_nearest_other_copy_Å": "2.61 to 3.07", "contacts_of_bonding_length_between_copies": {"Ti–Ti": 43}, "work_function_eV": 3.84, "moment_of_the_cell_μB": {"clean": 2.07, "with_it": 1.0}, "largest_move_of_a_slab_atom_Å": 0.21, "the_last_copy_is_bonded": "Ti to 1 Si and 1 Ti", "the_last_copy's_wavenumbers_cm-1": "153 176 196", "structure_Å": "Ti 2.69 1.60 2.63; Ti 0.06 1.72 2.25; Ti 4.99 10.26 2.25; Ti -2.69 9.00 2.60; Ti 4.48 0.04 1.40; Ti 8.65 7.27 1.40; Ti 1.97 3.79 1.40; Ti 4.15 7.56 1.40; Ti 6.56 5.29 2.21; Ti 5.15 2.84 2.21; Ti -1.44 6.67 2.23; Ti -0.05 9.08 2.23; Ti -2.05 3.74 1.29; Ti 2.19 11.07 1.29; Ti 1.44 6.61 2.25; Ti 3.93 5.17 2.69; Ti -5.18 10.44 2.25; Ti 6.41 8.04 2.63"}}, {"copies": 22, "per_nm²": 15.3, "each_further_copy_eV": {"rev-vdW-DF2": -0.05, "r²SCAN+rVV10": -0.03, "optB88-vdW": -0.05, "RPBE": -0.02, "range": "0.03 eV, of values near zero (0.02 eV without RPBE)", "signs": "too near zero to tell"}, "mean_of_all_copies_eV": {"rev-vdW-DF2": 0.05, "r²SCAN+rVV10": 0.08, "optB88-vdW": 0.07, "RPBE": 0.07}, "in_rev-vdW-DF2": {"copies_by_their_bonds": {"Ti to 1 Si and 2 Ti": 9, "Ti to 1 Si and 1 Ti": 6, "Ti to 3 Si and 4 Ti": 6, "Ti to 1 Ti": 1}, "bonds_to_the_slab_Å": {"Ti–Si": "2.56 to 3.12", "Ti–Ti": "2.63 to 3.32"}, "to_the_nearest_other_copy_Å": "2.60 to 2.76", "contacts_of_bonding_length_between_copies": {"Ti–Ti": 61}, "work_function_eV": 3.92, "moment_of_the_cell_μB": {"clean": 2.07, "with_it": 2.1}, "largest_move_of_a_slab_atom_Å": 0.21, "the_last_copy_is_bonded": "Ti to 1 Ti", "the_last_copy's_wavenumbers_cm-1": "126 134 153", "structure_Å": "Ti -2.63 9.03 2.66; Ti 8.57 7.35 1.38; Ti -1.63 6.52 2.30; Ti 6.34 5.51 2.30; Ti -5.04 10.25 2.33; Ti 10.59 3.83 1.40; Ti 4.48 7.52 1.42; Ti 7.90 3.00 2.29; Ti -2.00 11.19 1.36; Ti -0.02 9.11 2.18; Ti 4.95 10.32 2.31; Ti -0.05 4.29 2.67; Ti 3.76 5.32 2.67; Ti 5.13 2.98 2.25; Ti 2.72 1.44 2.83; Ti 1.27 6.64 2.25; Ti 0.01 1.48 2.27; Ti 2.59 8.97 2.75; Ti 10.19 1.49 2.75; Ti 2.17 3.68 1.37; Ti 2.03 11.16 1.32; Ti 6.54 0.73 3.03"}}, {"copies": 23, "per_nm²": 16.0, "each_further_copy_eV": {"rev-vdW-DF2": -0.13, "r²SCAN+rVV10": -0.12, "optB88-vdW": -0.13, "RPBE": -0.19, "range": "0.07 eV, 49% of their mean size (0.01 eV without RPBE)", "signs": "agree"}, "mean_of_all_copies_eV": {"rev-vdW-DF2": 0.04, "r²SCAN+rVV10": 0.07, "optB88-vdW": 0.06, "RPBE": 0.06}, "in_rev-vdW-DF2": {"copies_by_their_bonds": {"Ti to 1 Si and 2 Ti": 9, "Ti to 3 Si and 4 Ti": 6, "Ti to 1 Si and 1 Ti": 6, "Ti to 1 Ti": 2}, "bonds_to_the_slab_Å": {"Ti–Si": "2.56 to 3.09", "Ti–Ti": "2.65 to 3.39"}, "to_the_nearest_other_copy_Å": "2.62 to 2.79", "contacts_of_bonding_length_between_copies": {"Ti–Ti": 67}, "work_function_eV": 3.89, "moment_of_the_cell_μB": {"clean": 2.07, "with_it": 5.36}, "largest_move_of_a_slab_atom_Å": 0.22, "the_last_copy_is_bonded": "Ti to 3 Si and 4 Ti", "the_last_copy's_wavenumbers_cm-1": "198 220 234", "structure_Å": "Ti 2.19 11.00 1.42; Ti -1.96 3.74 1.38; Ti 4.98 2.88 2.29; Ti 3.74 5.22 2.76; Ti -0.05 11.80 2.76; Ti 1.48 6.62 2.32; Ti -1.30 6.69 2.31; Ti -2.24 11.06 1.35; Ti 2.62 1.51 2.81; Ti 4.18 7.56 1.42; Ti 6.47 8.07 2.67; Ti 9.21 5.32 2.75; Ti 0.03 9.14 2.32; Ti 4.88 10.26 2.29; Ti -2.61 9.04 3.13; Ti 10.22 1.57 2.67; Ti -5.01 10.32 2.18; Ti -4.19 7.60 1.38; Ti 0.08 4.39 3.13; Ti 7.82 2.93 2.31; Ti 6.45 5.30 2.31; Ti 12.88 1.67 2.18; Ti 2.01 3.70 1.35"}}], "denser_layers": "With 24 copies PET-MAD's relaxations left no such layer: a copy rose out of contact with the slab (32 starts). DFT didn't try that count. So the last row is where the search ended, and a real layer may saturate before or after it.", "unevenness": "In rev-vdW-DF2 these counts lie above patches of a thinner and a denser layer: 10 (0.45 eV a cell), 12 (0.77 eV a cell), 14 (0.96 eV a cell), 16 (0.94 eV a cell), 18 (0.73 eV a cell). Either the copies gather into islands, or the cell or the search missed a lower arrangement.", "whether_the_methods_agree_on_further_copies": {"margin_eV": 0.05, "on_each_member's_sign": {"agree": 5, "disagree": 0, "too_close_to_tell": 5}, "on_each_pair's_order": {"agree": 31, "disagree": 0, "too_close_to_tell": 14}}, "doubts": ["Some of these results are doubtful; see the notes after them."], "notes_on_the_results": {"doubts": ["The layer of 1 has no spin in r²SCAN+rVV10, which would make the slab a stronger magnet. Its energy includes rev-vdW-DF2's change with spin less the clean slab's, of -0.09 eV.", "The layer of 4 has no spin in r²SCAN+rVV10, which would make the slab a stronger magnet. Its energy includes rev-vdW-DF2's change with spin less the clean slab's, of -0.15 eV.", "The layer of 6 has no spin in r²SCAN+rVV10, which would make the slab a stronger magnet. Its energy includes rev-vdW-DF2's change with spin less the clean slab's, of -0.16 eV.", "The layer of 10 has no spin in r²SCAN+rVV10, which would make the slab a stronger magnet. Its energy includes rev-vdW-DF2's change with spin less the clean slab's, of -0.16 eV.", "The layer of 12 has no spin in r²SCAN+rVV10, which would make the slab a stronger magnet. Its energy includes rev-vdW-DF2's change with spin less the clean slab's, of -0.10 eV.", "The layer of 14 has no spin in r²SCAN+rVV10, which would make the slab a stronger magnet. Its energy includes rev-vdW-DF2's change with spin less the clean slab's, of -0.07 eV.", "The layer of 16 has no spin in r²SCAN+rVV10, which would make the slab a stronger magnet. Its energy includes rev-vdW-DF2's change with spin less the clean slab's, of -0.04 eV.", "The layer of 18 has no spin in r²SCAN+rVV10, which would make the slab a stronger magnet. Its energy includes rev-vdW-DF2's change with spin less the clean slab's, of 0.00 eV.", "The layer of 18 had the program's warning on its electronic state: unconfirmed state.", "The layer of 22 has no spin in r²SCAN+rVV10, which would make the slab a stronger magnet. Its energy includes rev-vdW-DF2's change with spin less the clean slab's, of -0.08 eV.", "The layer of 23 has no spin in r²SCAN+rVV10, which would make the slab a stronger magnet. Its energy includes rev-vdW-DF2's change with spin less the clean slab's, of -0.14 eV."]}, "run_times": ["a search for a fragment's layers with the learned potential PET-MAD (116 atoms): 3,727 s on 16 vCPUs (AMD EPYC).", "anneals by molecular dynamics, and relaxations with a learned potential, and not DFT, 10 runs (91 to 113 atoms): 87 to 137 s each on one shared H100.", "relaxations with a learned potential, and not DFT, 10 runs (91 to 113 atoms): 1 to 2 s each on one shared H100.", "rev-vdW-DF2 relaxation of a slab in our DFT code, 36 runs (90 to 113 atoms): 270 to 5,056 s each on 16 vCPUs (AMD EPYC, Intel Xeon).", "rev-vdW-DF2 single point on a slab in our DFT code, with a search for lower electronic states, 17 runs (90 to 113 atoms): 38 to 9,352 s each on 16 vCPUs (AMD EPYC, Intel Xeon).", "r²SCAN+rVV10 single point on a slab in our DFT code, with a search for lower electronic states, 11 runs (90 to 113 atoms): 211 to 1,134 s each on 16 vCPUs (AMD EPYC, Intel Xeon).", "optB88-vdW single point on a slab in our DFT code, with a search for lower electronic states, 5 runs (90 to 100 atoms): 547 to 889 s each on 16 vCPUs (AMD EPYC).", "RPBE single point on a slab in our DFT code, with a search for lower electronic states, 5 runs (90 to 100 atoms): 465 to 1,662 s each on 16 vCPUs (AMD EPYC, Intel Xeon).", "rev-vdW-DF2 force constants of an adsorbate by finite differences in our DFT code, 10 runs (91 to 113 atoms): 372 to 1,407 s each on 16 vCPUs (AMD EPYC, Intel Xeon).", "rev-vdW-DF2 single point on a slab in our DFT code, with a search for lower electronic states, 6 runs (102 to 113 atoms): 751 to 2,563 s each on 32 vCPUs (Intel Xeon).", "optB88-vdW single point on a slab in our DFT code, with a search for lower electronic states, 6 runs (102 to 113 atoms): 624 to 2,271 s each on 32 vCPUs (Intel Xeon).", "RPBE single point on a slab in our DFT code, with a search for lower electronic states, 6 runs (102 to 113 atoms): 448 to 2,318 s each on 32 vCPUs (Intel Xeon)."]}